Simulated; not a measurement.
{"formula": "In2Cr3O8", "space_group": "C2/m", "property": "plasma frequency and Fermi velocity", "method": {"name": "r²SCAN+U (U = 1 eV on Cr)", "program": "The DFT code and BoltzTraP2 26.3.1", "known_error": "In our tests on 28 metals, its plasma frequencies missed the measured ones by 13% in the median and were mostly too high, most of all in the magnets Fe and FeSn, at 1.7 and 2.6 times the measured."}, "notes": ["BoltzTraP2 interpolated the bands from 545 irreducible k-points. The sums over the Fermi surface are at 300 K, without spin–orbit coupling. The plasma frequency is Drude's, unscreened. All electrons are taken to have one mean free path λ, which isn't calculated. Correlations that make electrons heavier are left out.", "These figures depend on the U, and this method can leave a real Mott insulator metallic.", "These are the figures of the magnetic order that is given, and can change much with that order.", "The remaining notes are on the crystal's structure and ground state.", "r²SCAN+U can choose the wrong magnetic order, or give one to a crystal that really has none."], "caution": "The crystal's structure or ground state is in some doubt; see the notes after the results.", "structure": {"cell": {"a": 10.595, "b": 5.896, "c": 4.946, "beta": 110.06}, "sites": [["In", "4i", 0.2767, 0, 0.8383], ["Cr", "2a", 0, 0, 0], ["Cr", "4h", 0, 0.2578, 0.5], ["O", "4i", 0.1049, 0, 0.4177], ["O", "4i", 0.3988, 0, 0.5769], ["O", "8j", 0.1164, 0.2244, 0.9008]], "relaxed_in": "r²SCAN+U (U = 1 eV on Cr)", "starting_structure": "a calculated one from the Alexandria database"}, "values": {"plasma_frequency_eV": 0.54, "rms_fermi_velocity_1e5_m_per_s": 0.65, "resistivity_times_mean_free_path_1e-16_ohm_m2": 115, "lowest_plasma_frequency_eV": 0.37, "highest_plasma_frequency_eV": 0.72, "resistivity_times_mean_free_path_along_best_axis_1e-16_ohm_m2": 72.4, "resistivity_times_mean_free_path_along_worst_axis_1e-16_ohm_m2": 210}, "ground_state": {"method": "r²SCAN+U", "program": "dft", "energy_above_hull_meV_per_atom": 25, "magnetic_order": "antiferromagnetic", "kind_of_order_is_decided_in_this_method": false}, "notes_on_the_results": {"notes": ["The plasma frequency is 0.72 eV at 5° from the normal to the ab plane, 0.47 along b and 0.37 at 5° from a, with a root mean square of 0.54. On their own k-mesh, these sums have 0.30 states per eV and atom at the Fermi level.", "The resistivity times λ is 72.4 × 10⁻¹⁶ Ω m² at 6° from the normal to the ab plane, 134 along b and 210 at 6° from a, with a harmonic mean of 115.", "The remaining notes are on the crystal's structure and ground state.", "The magnetic order is undecided, since the lowest states are too close to rank with confidence.", "The crystal comes out as a metal with its U, which suits insulators: a U favours moments, and an order of charges or orbitals that would open a gap can be missed."]}, "run_times": {"this_property": ["r²SCAN+U single point with band energies, 6 runs (26 atoms, 360 k-points, spin-polarised): from 49 s (bands at 84 k-points) to 1.9 min (bands at 320 k-points) on 16 vCPUs (AMD EPYC), summing to 7.7 min.", "BoltzTraP2, band interpolation and Boltzmann transport, 3 runs (26 atoms, 8 bands): from 2 s (84 irreducible k-points) to 4 s (545 irreducible k-points) on 4 vCPUs (AMD EPYC), summing to 8 s.", "Together these used 2.1 vCPU-hours."]}}